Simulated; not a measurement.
{"formula": "Ti2S3", "space_group": "P2_1/m", "property": "band gap", "method": {"name": "HSE06, without phonons or spin–orbit coupling", "program": "dft", "known_error": "In our tests HSE06 closed several narrow gaps, of up to 0.3 eV, and an optical one of 0.75 eV. A zero can also be false where the real crystal has a lower symmetry."}, "notes": ["The calculation keeps the crystal's symmetry, so it could miss a gap that needs orbitals or charges to order, or atoms to pair.", "The remaining notes are on the crystal's structure and ground state.", "The crystal lies 23 meV per atom above another structure of this formula, one built by analogy with a form of Hf₂Se₃, in space group Cc."], "structure": {"cell": {"a": 6.134, "b": 3.445, "c": 8.722, "beta": 103.82}, "sites": [["Ti", "2e", 0.1355, 0.25, 0.1535], ["Ti", "2e", 0.2756, 0.25, 0.5016], ["S", "2e", 0.5199, 0.25, 0.3248], ["S", "2e", 0.7551, 0.25, 0.0019], ["S", "2e", 0.9683, 0.25, 0.6606]], "relaxed_in": "r²SCAN", "starting_structure": "a calculated one from the Alexandria database"}, "values": {"band_gap_eV": 0.0}, "ground_state": {"method": "r²SCAN", "program": "dft", "energy_above_hull_meV_per_atom": 23, "band_gap_eV": 0.0, "magnetic_order": "none"}, "notes_on_the_results": {"notes": ["The bands touch, cross or nearly do, so any gap is under 0.05 eV.", "The band edges aren't followed once the gap has closed, so how far the bands overlap or have crossed is unknown."]}, "run_times": {"this_property": ["HSE06 single point with band energies, 3 runs (10 atoms, 80 k-points): from 20 s (bands at 15 k-points) to 25 s (bands at 14 k-points) on 16 vCPUs (AMD EPYC), summing to 70 s.", "HSE06 single point (10 atoms, 80 k-points): 18 s on 16 vCPUs (AMD EPYC).", "Together these used 23 vCPU-minutes."]}}